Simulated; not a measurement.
{"reaction": "[Ca(H₂O)₈]²⁺ + C₂O₄²⁻ ⇌ [Ca(C₂O₄)(H₂O)₆] + 2 H₂O", "what": "Binding of C₂O₄²⁻, to give Ca(II) with 1 × oxalate, at a net charge of 0", "ligand": {"name": "oxalate", "as_a_neutral_molecule": "C₂H₂O₄", "SMILES_without_its_movable_protons,_and_with_its_donors_numbered": "[O-:1]C(=[O:2])C([O-:3])=[O:4]"}, "about": "An equilibrium in water at 25 °C and infinite dilution, of the sort that decides what wet etches, cleans and polishes dissolve and keep in solution. A complex here has one central atom, and is given in its lowest form found, with whatever number of bound waters that has. Ions and ligands are crossed to fill series, so many of these species would really precipitate, polymerise or react further, or form too slowly to be seen, and none of that is considered.", "series": ["Binding of C₂O₄²⁻, to give M(II) with 1 × oxalate, at a net charge of 0", "Binding of L, with a charge of −2, to give Ca(II) with 1 × L, at a net charge of 0", "Binding of C₂O₄²⁻, to give Ca(II) with n × oxalate, at a net charge of +2 − 2n"], "method": {"solvent": "There are two models of the water, both inside a continuum. The fuller one gives each solute 12 explicit outer waters, beyond any that are bound to its centre. The other has no outer waters. The continuum has no hydrogen bonds, and hydrates small or highly charged ions too weakly, so without outer waters a reaction that neutralises charge is often too favourable by many powers of ten.", "structures": "The learned potential OrbMol-v2, with a cheap continuum and corrections from DFT, searched the number of bound waters, the donors, the protons' places, the shape and the conformation. The lowest forms were then relaxed in B3LYP-D4 by PySCF, in C-PCM water with SMD's radii, with def2-SVP on H to F, def2-TZVP on heavier atoms (less the main groups' f functions), and diffuse functions on N, chalcogens and halogens. They were ranked by their free energy in ωB97M-V, the main method, less 8 kJ/mol for each bound water, which is our estimate of its gain from outer waters. The lowest was given outer waters, as were any close second and any likely form with one or two more bound waters, which may last only among outer ones. The lowest of those was then taken, by that method and the potential's vibrations, or by DFT's own where those were in doubt. It's used in every method. The model with no outer waters uses the form from which that cluster was begun, which needn't be its own lowest. Except under its clusters, a species is described below as it is with no outer waters.", "outer_waters": "The learned potential searched about 250 arrangements of the outer waters on that form, and B3LYP-D4 relaxed the whole of the likeliest cluster in which the solute keeps its protons and ligands. Its vibrations are from one-sided differences of DFT's forces, less the potential's estimate of their anharmonic error. A solute X has the chemical potential of X(H₂O)₁₂, less that of (H₂O)₁₂ at a twelfth of the liquid's concentration. One minimum so stands for the liquid's many arrangements. Bound waters may come off as it relaxes, which leaves more than 12 outer ones, and those further ones are subtracted at water's own chemical potential. The solute's conformation isn't searched again among the waters, so it may keep an inner hydrogen bond that they would really open. A free ligand, or an ion with only water's ligands, usually has the mean of two or three independent searches. Any CCSD(T) value with outer waters is ωB97M-V's, plus what CCSD(T) changes in the reaction without them, in which each proton is for this counted as H₃O⁺ less H₂O. There is none if a species has another form among the waters.", "free_energies": "All methods share the terms for nuclear motion: a rigid rotor with B3LYP-D4's unscaled harmonic vibrations, from differences of its forces, with Grimme's free-rotor entropy for modes under about 100 cm⁻¹. Small imaginary wavenumbers, which waters' nearly free turns often give, count as real. The terms include the spin's multiplicity and the symmetry number, which for a complex and its clusters is that of its donors on the nearest ideal polyhedron, halved if it's chiral and its ligand isn't. A linear complex has the whole molecule's, if that is larger. Other forms, conformers and orbital degeneracy aren't counted. Solutes are at 1 mol/L, and water is the pure liquid.", "energies": "Final energies are single points by PySCF, in the def2-TZVPD basis with density fitting, in SMD's continuum of water at 25 °C, with SMD18's radii for Br and I and at least 2 Å for each metal. Elements past Kr have def2's scalar-relativistic core potentials, and there is no other relativity, no spin–orbit coupling and no counterpoise correction. The second continuum is C-PCM, with 1.2 times the van der Waals radii (1.32 Å for H, and at least 2.4 Å for metals) and no surface tensions. The values in a vacuum are on the same structures. There most ions with two or more negative charges don't bind their last electrons, which only the basis holds in.", "water": "With outer waters, a water molecule's chemical potential is the step from (H₂O)₁₂ to (H₂O)₁₃, by the means of about 16 searches of each. Without them, it's that of one molecule in the continuum, at 55.34 mol/L.", "properties": "Charges, spins and Wiberg's bond orders are of ωB97M-V's orbitals in SMD, in intrinsic atomic orbitals that are built on the free atoms' Hartree–Fock orbitals. The frontier levels are that calculation's too, where the lowest empty one is often a diffuse state, and the dipole is about the centre of mass.", "tests": "Of 464 species that were searched again with twice the starts, 13 came out over 14 kJ/mol lower with outer waters, which is 2.5 powers of ten in a constant, and 13 as much higher. The largest fall was 25 kJ/mol. Of 925 searches of outer waters on ions that had several, 1 ended over 25 kJ/mol above their middle one, or the lower of two. Such a stray is left out, but wouldn't be noticed in a complex with a ligand, which nearly always has only one. In 189 reactions with no outer waters, ωB97M-V/def2-QZVPPD was 2.9 kJ/mol from the main method on average (4.2% of their free energies' mean size). In 189 reactions with no outer waters, ωB97M-V by Psi4 was 0.9 kJ/mol from the main method on average (1.3% of their free energies' mean size).", "runs": "The runs below include those on rival forms, whose warnings needn't apply to the forms that are used."}, "results": [{"model": "with 12 outer waters", "equation": "[Ca(H₂O)₈]²⁺ + C₂O₄²⁻ ⇌ [Ca(C₂O₄)(H₂O)₆] + 2 H₂O", "known_error": "Against 553 binding constants that were measured, or follow from measured constants, ωB97M-V's values with 12 outer waters were 2.5 powers of ten off on average (50% of their mean size), with a mean error of +1.8. The other methods' average misses were: PBE0-D3(BJ) 3.3, r²SCAN-D4 2.9, CCSD(T) 2.5 (on 131). Between like-charged cases that differ only in the ion or the ligand, the 2741 changes were off by 67% of their measured mean size, and 92% of the 1754 of a power of ten or more had the right sign. Within one oxidation state, the 2708 changes were off by 67% of their measured mean size, and 92% of the 1736 of a power of ten or more had the right sign. The check of ωB97M-V, whose marks were 2 powers of ten, 50% and 85%, was missed. For the 172 with a ligand that we class, like this one, as binding by two donors, the mean error was +2.3, with a standard deviation of 1.8. For the 77 with this case's charges, the mean error was +2.1, with a standard deviation of 2.1. For the 14 with this ion, the mean error was +2.7, with a standard deviation of 3.2. For the 9 with this ligand, the mean error was +1.9, with a standard deviation of 1.5.", "scatter": "Independent searches of one solute's outer waters scatter by about 6 kJ/mol, which here is a standard deviation of about 1.4 in the value.", "log₁₀ K of binding": {"ωB97M-V": 5.5, "PBE0-D3(BJ)": 5.9, "r²SCAN-D4": 5.1}, "agreement": "The 3 methods agree in sign, and span 0.8, or 15% of ωB97M-V's value. They share the structures and the model of the water, whose errors aren't in that spread."}, {"model": "with no outer waters", "equation": "[Ca(H₂O)₉]²⁺ + C₂O₄²⁻ ⇌ [Ca(C₂O₄)(H₂O)₆] + 3 H₂O", "known_error": "Against 553 binding constants that were measured, or follow from measured constants, ωB97M-V's values with no outer waters were 9.3 powers of ten off on average (185% of their mean size), with a mean error of +9.3. The other methods' average misses were: PBE0-D3(BJ) 10.0, r²SCAN-D4 10.1, LC-ωPBE-D3(BJ) 10.4, CCSD(T) 9.1 (on 188). Between like-charged cases that differ only in the ion or the ligand, the 2741 changes were off by 121% of their measured mean size, and 93% of the 1754 of a power of ten or more had the right sign. Within one oxidation state, the 2708 changes were off by 120% of their measured mean size, and 93% of the 1736 of a power of ten or more had the right sign. The check of ωB97M-V, whose marks were 2 powers of ten, 50% and 85%, was missed. For the 172 with a ligand that we class, like this one, as binding by two donors, the mean error was +9.8, with a standard deviation of 4.6. For the 77 with this case's charges, the mean error was +10.2, with a standard deviation of 3.4. For the 14 with this ion, the mean error was +9.7, with a standard deviation of 5.2. For the 9 with this ligand, the mean error was +8.8, with a standard deviation of 1.9.", "log₁₀ K of binding": {"ωB97M-V": 12.6, "PBE0-D3(BJ)": 12.4, "r²SCAN-D4": 12.0, "LC-ωPBE-D3(BJ)": 13.3}, "agreement": "The 4 methods agree in sign, and span 1.3, or 10% of ωB97M-V's value. They share the structures and the model of the water, whose errors aren't in that spread.", "in_another_continuum": {"ωB97M-V in C-PCM": 14.3}}], "free_energy's_parts_kJ_per_mol": {"ωB97M-V energy in a vacuum": -1300.5, "ωB97M-V SMD solvation": 1266.3, "B3LYP-D4 nuclear motion, with spin and symmetry": -37.5, "total with no outer waters": -71.7, "ωB97M-V change to the model with outer waters": 40.5, "total with 12 outer waters": -31.2}, "species": [{"species": "[Ca(H₂O)₉]²⁺", "spin": "singlet", "coordination_number": 9, "shape": "tricapped trigonal prismatic", "bonds_to_the_centre": [{"donor": "H₂O", "B3LYP-D4_lengths_Å": [2.472, 2.479, 2.487, 2.487, 2.497, 2.512, 2.567, 2.656, 2.677], "ωB97M-V_bond_orders": [0.06, 0.06, 0.05, 0.06, 0.05, 0.05, 0.04, 0.04, 0.04]}], "ωB97M-V_charges_e": {"Ca": 1.75, "H₂O, on average": 0.03}, "most_positive_proton": {"on": "O", "ωB97M-V_charge_e": 0.421, "B3LYP-D4_bond_length_Å": 0.97}, "ωB97M-V_levels_eV": {"highest filled": -11.918, "lowest empty": 0.294}, "ωB97M-V_dipole_D": 3.21, "ωB97M-V_SMD_solvation_energy_kJ_per_mol": -825.2, "B3LYP-D4_zero_point_energy_kJ_per_mol": 558.8, "symmetry_number": 6, "searched": {"relaxations by the learned potential": 264, "constitutions ranked by DFT": 12, "forms that DFT began to relax": 6}, "other_forms": [{"form": "[Ca(H₂O)₈]²⁺", "spin": "singlet", "shape": "square antiprismatic", "donors": {"H₂O": 8}, "free_energy_above_it_with_no_outer_waters_kJ_per_mol": {"ωB97M-V": -18.5, "PBE0-D3(BJ)": -20.8, "r²SCAN-D4": -16.7, "LC-ωPBE-D3(BJ)": -23.5}}, {"form": "[Ca(H₂O)₇]²⁺", "spin": "singlet", "shape": "pentagonal bipyramidal", "donors": {"H₂O": 7}, "free_energy_above_it_with_no_outer_waters_kJ_per_mol": {"ωB97M-V": -15.8, "PBE0-D3(BJ)": -21.1, "r²SCAN-D4": -13.0, "LC-ωPBE-D3(BJ)": -25.9}}], "forms_compared_with_outer_waters": {"about": "Each is from its own search, and as DFT left it. Their free energies are by ωB97M-V and the learned potential's vibrations, and are unsure by about 10 kJ/mol. ", "forms": [{"form": "[Ca(H₂O)₈]²⁺", "spin": "singlet", "shape": "dodecahedral", "donors": {"H₂O": 8}, "free_energy_kJ_per_mol": 0}, {"form": "[Ca(H₂O)₈]²⁺", "spin": "singlet", "shape": "square antiprismatic", "donors": {"H₂O": 8}}]}, "its_clusters_with_outer_waters": [{"its_form_in_this_cluster": {"form": "[Ca(H₂O)₈]²⁺", "spin": "singlet", "shape": "dodecahedral", "donors": {"H₂O": 8}}, "hydrogen_bonds_given_to_the_outer_waters": 13, "hydrogen_bonds_taken_from_them": 6, "ωB97M-V_charge_on_them_e": 0.41, "B3LYP-D4_bonds_to_the_centre_Å": {"H₂O": [2.457, 2.47, 2.472, 2.488, 2.489, 2.501, 2.555, 2.726]}, "ωB97M-V_chemical_potential_less_that_with_no_outer_waters_kJ_per_mol": 3.6}, {"its_form_in_this_cluster": {"form": "[Ca(H₂O)₈]²⁺", "spin": "singlet", "shape": "square antiprismatic", "donors": {"H₂O": 8}}, "hydrogen_bonds_given_to_the_outer_waters": 13, "hydrogen_bonds_taken_from_them": 5, "ωB97M-V_charge_on_them_e": 0.48, "B3LYP-D4_bonds_to_the_centre_Å": {"H₂O": [2.448, 2.454, 2.456, 2.528, 2.542, 2.543, 2.567, 2.571]}, "ωB97M-V_chemical_potential_less_that_with_no_outer_waters_kJ_per_mol": 7.1}]}, {"species": "C₂O₄²⁻", "spin": "singlet", "ωB97M-V_most_negative_donor's_charge_e": -0.78, "ωB97M-V_levels_eV": {"highest filled": -8.676, "lowest empty": 1.176}, "ωB97M-V_dipole_D": 0.0, "ωB97M-V_SMD_solvation_energy_kJ_per_mol": -932.7, "B3LYP-D4_zero_point_energy_kJ_per_mol": 61.3, "symmetry_number": 4, "searched": {"relaxations by the learned potential": 176, "constitutions ranked by DFT": 1, "forms that DFT began to relax": 2}, "its_clusters_with_outer_waters": [{"hydrogen_bonds_given_to_the_outer_waters": 0, "hydrogen_bonds_taken_from_them": 8, "ωB97M-V_charge_on_them_e": -0.58, "ωB97M-V_chemical_potential_less_that_with_no_outer_waters_kJ_per_mol": -24.8}, {"hydrogen_bonds_given_to_the_outer_waters": 0, "hydrogen_bonds_taken_from_them": 8, "ωB97M-V_charge_on_them_e": -0.53, "ωB97M-V_chemical_potential_less_that_with_no_outer_waters_kJ_per_mol": -19.6}, {"hydrogen_bonds_given_to_the_outer_waters": 0, "hydrogen_bonds_taken_from_them": 8, "ωB97M-V_charge_on_them_e": -0.59, "ωB97M-V_chemical_potential_less_that_with_no_outer_waters_kJ_per_mol": -25.5}]}, {"species": "[Ca(C₂O₄)(H₂O)₆]", "spin": "singlet", "coordination_number": 8, "shape": "dodecahedral", "bonds_to_the_centre": [{"donor": "carboxyl O of C₂O₄", "B3LYP-D4_lengths_Å": [2.374, 2.41], "ωB97M-V_bond_orders": [0.07, 0.06]}, {"donor": "H₂O", "B3LYP-D4_lengths_Å": [2.453, 2.467, 2.474, 2.51, 2.517, 2.541], "ωB97M-V_bond_orders": [0.06, 0.06, 0.06, 0.05, 0.05, 0.04]}], "ωB97M-V_charges_e": {"Ca": 1.74, "C₂O₄": -1.9, "H₂O, on average": 0.03}, "most_positive_proton": {"on": "O", "ωB97M-V_charge_e": 0.424, "B3LYP-D4_bond_length_Å": 0.969}, "ωB97M-V_levels_eV": {"highest filled": -9.367, "lowest empty": 0.466}, "ωB97M-V_dipole_D": 31.91, "ωB97M-V_SMD_solvation_energy_kJ_per_mol": -399.2, "B3LYP-D4_zero_point_energy_kJ_per_mol": 437.1, "symmetry_number": 1, "searched": {"relaxations by the learned potential": 660, "constitutions ranked by DFT": 86, "forms that DFT began to relax": 11}, "other_forms": [{"form": "[Ca(C₂O₄)(H₂O)₅]", "spin": "singlet", "shape": "pentagonal bipyramidal", "donors": {"carboxyl O of C₂O₄": 2, "H₂O": 5}, "free_energy_above_it_with_no_outer_waters_kJ_per_mol": {"ωB97M-V": -8.2, "PBE0-D3(BJ)": -11.8, "r²SCAN-D4": -6.7, "LC-ωPBE-D3(BJ)": -13.7}}, {"form": "[Ca(C₂O₄)(H₂O)₄]", "spin": "singlet", "shape": "octahedral", "donors": {"carboxyl O of C₂O₄": 2, "H₂O": 4}, "free_energy_above_it_with_no_outer_waters_kJ_per_mol": {"ωB97M-V": 1.6, "PBE0-D3(BJ)": -7.2, "r²SCAN-D4": 4.9, "LC-ωPBE-D3(BJ)": -9.7}}], "B3LYP-D4_harmonic_wavenumbers_cm⁻¹": "25 36 43 46 53 63 67 90 92 99 107 108 117 120 126 132 142 145 148 164 168 177 181 182 188 199 228 242 247 250 267 275 280 328 336 361 371 383 388 410 425 474 499 572 765 864 890 1344 1455 1565 1573 1574 1576 1576 1578 1629 1634 3746 3769 3771 3772 3773 3774 3834 3847 3848 3851 3852 3853", "B3LYP-D4_atoms_Å": "Ca 0.000 0.000 0.000; O 0.150 0.265 2.391; C -0.880 0.568 3.063; O -0.937 0.709 4.301; C -2.198 0.779 2.221; O -3.244 1.091 2.823; O -2.080 0.609 0.970; O 1.290 -0.717 -1.960; O -0.753 1.629 -1.755; O -1.685 -1.180 -1.449; O -0.224 -2.333 0.772; O 2.305 -0.683 0.823; O 1.165 2.166 0.261; H 2.235 -0.927 -1.910; H 1.160 -0.331 -2.839; H -1.600 1.422 -2.178; H -0.816 2.567 -1.518; H -1.486 -1.321 -2.387; H -2.578 -0.802 -1.440; H -0.504 -3.016 0.144; H 0.473 -2.745 1.304; H 3.077 -0.183 0.518; H 2.220 -0.457 1.764; H 1.818 2.254 0.972; H 1.546 2.642 -0.492", "forms_compared_with_outer_waters": {"about": "Each is from its own search, and as DFT left it. Their free energies are by ωB97M-V and the learned potential's vibrations, and are unsure by about 10 kJ/mol. ", "forms": [{"form": "[Ca(C₂O₄)(H₂O)₆]", "spin": "singlet", "shape": "square antiprismatic", "donors": {"carboxyl O of C₂O₄": 2, "H₂O": 6}, "free_energy_kJ_per_mol": 0}, {"form": "[Ca(C₂O₄)(H₂O)₅]", "spin": "singlet", "shape": "capped trigonal prismatic", "donors": {"carboxyl O of C₂O₄": 2, "H₂O": 5}, "free_energy_kJ_per_mol": 15}]}, "its_clusters_with_outer_waters": [{"hydrogen_bonds_given_to_the_outer_waters": 10, "hydrogen_bonds_taken_from_them": 7, "ωB97M-V_charge_on_them_e": 0.05, "B3LYP-D4_bonds_to_the_centre_Å": {"carboxyl O of C₂O₄": [2.4, 2.431], "H₂O": [2.447, 2.497, 2.507, 2.541, 2.557, 2.563]}, "ωB97M-V_chemical_potential_less_that_with_no_outer_waters_kJ_per_mol": -4.6}], "the_first_cluster's_B3LYP-D4_atoms_Å": "Ca 0.000 0.000 0.000; O 0.059 0.259 2.385; C -0.895 0.764 3.022; O -0.913 0.979 4.263; C -2.153 1.152 2.172; O -3.123 1.685 2.747; O -2.062 0.884 0.937; O 0.949 -1.292 -1.915; O -0.753 1.230 -2.119; O -1.795 -1.456 -1.094; O 0.347 -2.296 0.944; O 2.480 -0.080 0.549; O 0.734 2.333 0.064; H 1.706 -1.850 -1.646; H 1.255 -0.729 -2.660; H -1.603 0.886 -2.466; H -0.941 2.175 -1.905; H -1.186 -1.813 -1.763; H -2.470 -0.947 -1.601; H -0.435 -2.888 0.905; H 1.086 -2.777 0.529; H 3.002 0.527 0.004; H 2.695 0.172 1.481; H 1.142 2.686 0.891; H 0.059 2.982 -0.220; O -2.180 -3.453 0.729; H -2.221 -2.785 0.004; H -2.307 -4.309 0.294; O -3.373 0.282 -2.498; H -4.017 0.158 -3.211; H -3.711 1.013 -1.922; O 2.843 -2.639 -0.378; H 2.946 -1.754 0.044; H 3.729 -3.026 -0.430; O 1.526 0.261 5.254; H 1.728 0.855 5.993; H 0.623 0.534 4.939; O 1.287 0.673 -3.846; H 0.549 1.021 -3.286; H 2.031 1.272 -3.683; O -3.693 2.261 -0.687; H -3.111 1.726 -0.080; H -4.449 2.495 -0.105; O 1.922 3.162 2.392; H 2.429 2.360 2.663; H 2.588 3.857 2.276; O -5.359 2.664 1.515; H -6.070 2.015 1.623; H -4.575 2.266 1.975; O -2.795 1.905 6.023; H -3.595 2.175 5.550; H -2.185 1.592 5.312; O -1.380 3.724 -1.145; H -2.302 3.422 -0.981; H -1.431 4.485 -1.768; O -1.389 5.877 -2.885; H -1.267 5.600 -3.807; H -2.223 6.373 -2.890; O 3.096 0.766 3.093; H 2.565 0.540 3.904; H 4.025 0.734 3.363"}], "run_times": ["a search by a learned potential (OrbMol-v2, with a cheap continuum), with single points by B3LYP-D4 in C-PCM water in PySCF, 3 runs (3 to 28 atoms): 18 to 263 s each on 8 vCPUs (AMD EPYC).", "relaxation of the likeliest forms by B3LYP-D4 in C-PCM water, in PySCF, 3 runs (22 to 28 atoms): 233 to 1,302 s each on 8 vCPUs (AMD EPYC).", "a search by a learned potential (OrbMol-v2, with a cheap continuum), with single points and forces by B3LYP-D4 in C-PCM water in PySCF (28 atoms): 265 s on 8 vCPUs (AMD EPYC).", "relaxation of the likeliest forms by B3LYP-D4 in C-PCM water, in PySCF, 2 runs (3 to 6 atoms): 17 to 27 s each on 4 vCPUs (AMD EPYC).", "vibrations by B3LYP-D4 in C-PCM water, in PySCF, 2 runs (3 to 6 atoms): 5 to 36 s each on 4 vCPUs (AMD EPYC).", "def2-TZVPD single points in PySCF, in four functionals in SMD water, and in ωB97M-V also in C-PCM and a vacuum, 11 runs (3 to 28 atoms): 11 to 1,269 s each on 4 vCPUs (AMD EPYC, Intel Xeon).", "vibrations by B3LYP-D4 in C-PCM water, in PySCF, 7 runs (19 to 28 atoms): 368 to 804 s each on 16 vCPUs (AMD EPYC, Intel Xeon).", "a search of outer waters by a learned potential (OrbMol-v2, with a cheap continuum), 9 runs (42 to 64 atoms): 415 to 1,887 s each on 32 vCPUs (AMD EPYC, Intel Xeon).", "relaxation with outer waters by B3LYP-D4 in C-PCM water, in PySCF, 8 runs (42 to 64 atoms): 591 to 2,362 s each on 16 vCPUs (AMD EPYC, Intel Xeon).", "def2-TZVPD single points in PySCF, in three functionals in SMD water, 6 runs (58 to 64 atoms): 722 to 1,053 s each on 32 vCPUs (AMD EPYC).", "vibrations with outer waters by B3LYP-D4 in C-PCM water, in PySCF, 12 runs (42 to 64 atoms): 1,340 to 3,327 s each on 32 vCPUs (AMD EPYC, Intel Xeon).", "def2-TZVPD single points in PySCF, in three functionals in SMD water, 3 runs (42 atoms): 539 to 714 s each on 16 vCPUs (AMD EPYC).", "a search by a learned potential (OrbMol-v2, with a cheap continuum), with single points by B3LYP-D4 in C-PCM water in PySCF (28 atoms): 787 s on 16 vCPUs (AMD EPYC).", "relaxation of the likeliest forms by B3LYP-D4 in C-PCM water, in PySCF, 2 runs (28 atoms): 643 to 1,154 s each on 16 vCPUs (AMD EPYC, Intel Xeon).", "a search by a learned potential (OrbMol-v2, with a cheap continuum), with single points and forces by B3LYP-D4 in C-PCM water in PySCF, 2 runs (28 atoms): 805 to 914 s each on 16 vCPUs (AMD EPYC).", "def2-TZVPD single points in PySCF, in four functionals in SMD water, and in ωB97M-V also in C-PCM and a vacuum (28 atoms): 920 s on 8 vCPUs (AMD EPYC).", "relaxation with outer waters by B3LYP-D4 in C-PCM water, in PySCF (61 atoms): 896 s on 32 vCPUs (AMD EPYC)."]}